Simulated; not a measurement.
{"formula": "Cr2CAs", "space_group": "P6_3/mmc", "property": "altermagnetism and spin splitting", "method": {"name": "r²SCAN", "program": "dft", "known_error": "Its classing of a given order agreed with a second analysis for all 137 antiferromagnets in our tests, so it is as sure as the calculated order and structure."}, "notes": ["In the calculated order, spins are opposed in all of the Cr–Cr pairs at 2.69 Å and in none at 3.14 Å. The real crystal's pattern can be another.", "The remaining notes are on the crystal's structure and ground state.", "r²SCAN puts the magnetic metals Cr, Fe and Co too low in energy beside many of their compounds, so one that has been made can seem unstable, most of all where that element is among its competing phases.", "r²SCAN can give a metal moments that are too large, or that the real one lacks, and can choose the wrong order."], "values": {"is_altermagnet": false, "largest_spin_moment_within_a_sphere_μB": 2.02, "best_other_order_less_best_altermagnet_meV_per_magnetic_atom": -142}, "structure": {"cell": {"a": 3.138, "c": 11.201}, "sites": [["Cr", "4f", "1/3", "2/3", 0.589], ["C", "2a", 0, 0, 0], ["As", "2c", "1/3", "2/3", 0.25]], "relaxed_in": "r²SCAN", "starting_structure": "a calculated one from the Open Quantum Materials Database"}, "ground_state": {"method": "r²SCAN", "program": "dft", "energy_above_hull_meV_per_atom": 71, "magnetic_order": "antiferromagnetic"}, "notes_on_the_results": {"notes": ["It isn't an altermagnet, since an inversion takes one spin's atoms to the other's, which makes the two spins' bands the same at every k-point. Of the orders that were searched, the best altermagnet lies 142 meV per Cr higher. That compares the best order of each sort on the structure and k-points of the search's rougher runs, and so leaves out what each gains by relaxing."]}}